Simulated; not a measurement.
{"formula": "CaAl4O7", "space_group": "C2/c", "property": "shifts of the vibrations at Γ with pressure", "method": {"name": "harmonic modes at Γ, from force constants by perturbation theory in r²SCAN, in cells with 2% less and more volume, with the shape and atoms relaxed", "program": "The DFT code, with our own scripts for the modes and their slopes", "known_error": "In our tests on 14 insulators without moments, half of 62 measured slopes, all under 10 cm⁻¹ per GPa, were met within 0.4, and nine in ten within 1.1."}, "notes": ["A Grüneisen parameter is −d ln ν/d ln V, and a slope is that times the frequency over the bulk modulus, both at zero pressure and 0 K.", "In our tests, two codes' Grüneisen parameters differed by up to 0.15 for lines above 170 cm⁻¹, and mostly by up to 0.4 for those from 90 to 150, and none under 90 was compared. For a line near 90 cm⁻¹ that pressure softens fast, they were −5.9 and −4.4.", "Polar modes are taken at their transverse frequencies.", "The cell's angles change too, so the axes' changes needn't add up to the volume's.", "The remaining notes are on the crystal's structure and ground state.", "The gap in r²SCAN is typically 20 to 30% too narrow, by our tests."], "structure": {"cell": {"a": 12.855, "b": 8.876, "c": 5.449, "beta": 106.51}, "sites": [["Ca", "4e", 0, 0.1937, 0.25], ["Al", "8f", 0.1204, 0.4405, 0.7442], ["Al", "8f", 0.1632, 0.0861, 0.8038], ["O", "4e", 0, 0.4681, 0.25], ["O", "8f", 0.1152, 0.0532, 0.0689], ["O", "8f", 0.1185, 0.2549, 0.6489], ["O", "8f", 0.1929, 0.4436, 0.0808]], "relaxed_in": "r²SCAN", "starting_structure": "a measured one from the Crystallography Open Database"}, "values": {"highest_mode_slope_cm-1_per_GPa": 6.3, "highest_mode_gruneisen_parameter": 0.82, "least_gruneisen_parameter_of_modes_from_50_cm-1": -3.7, "modes": [{"frequency_cm-1": 108, "symmetry": "Bg", "allowed_in": "Raman", "gruneisen_parameter": -1.3, "slope_cm-1_per_GPa": -1.2, "kinetic_energy_and_motion": "O 60%, Ca 22%, Al 18%"}, {"frequency_cm-1": 117, "symmetry": "Ag", "allowed_in": "Raman", "gruneisen_parameter": 1.2, "slope_cm-1_per_GPa": 1.1, "kinetic_energy_and_motion": "O 45%, Ca 28%, Al 28%"}, {"frequency_cm-1": 133, "symmetry": "Bu", "allowed_in": "infrared", "gruneisen_parameter": -3.7, "slope_cm-1_per_GPa": -4.0, "kinetic_energy_and_motion": "O 76%, Al 21%"}, {"frequency_cm-1": 134, "symmetry": "Bu", "allowed_in": "infrared", "gruneisen_parameter": -2.5, "slope_cm-1_per_GPa": -2.7, "kinetic_energy_and_motion": "O 86%"}, {"frequency_cm-1": 138, "symmetry": "Ag", "allowed_in": "Raman", "gruneisen_parameter": -0.2, "slope_cm-1_per_GPa": -0.3, "kinetic_energy_and_motion": "Al 50%, O 26%, Ca 24%"}, {"frequency_cm-1": 164, "symmetry": "Bg", "allowed_in": "Raman", "gruneisen_parameter": 0.1, "slope_cm-1_per_GPa": 0.2, "kinetic_energy_and_motion": "Ca 60%, O 22%, Al 19%"}, {"frequency_cm-1": 183, "symmetry": "Ag", "allowed_in": "Raman", "gruneisen_parameter": -0.25, "slope_cm-1_per_GPa": -0.4, "kinetic_energy_and_motion": "O 59%, Al 33%"}, {"frequency_cm-1": 187, "symmetry": "Au", "allowed_in": "infrared", "gruneisen_parameter": 2.05, "slope_cm-1_per_GPa": 3.1, "kinetic_energy_and_motion": "Ca 52%, O 37%"}, {"frequency_cm-1": 188, "symmetry": "Bu", "allowed_in": "infrared", "gruneisen_parameter": -0.4, "slope_cm-1_per_GPa": -0.6, "kinetic_energy_and_motion": "Ca 44%, O 42%"}, {"frequency_cm-1": 190, "symmetry": "Bg", "allowed_in": "Raman", "gruneisen_parameter": -0.62, "slope_cm-1_per_GPa": -0.9, "kinetic_energy_and_motion": "Al 50%, O 41%"}, {"frequency_cm-1": 198, "symmetry": "Au", "allowed_in": "infrared", "gruneisen_parameter": -0.82, "slope_cm-1_per_GPa": -1.3, "kinetic_energy_and_motion": "O 77%, Al 16%"}, {"frequency_cm-1": 200, "symmetry": "Bg", "allowed_in": "Raman", "gruneisen_parameter": -0.32, "slope_cm-1_per_GPa": -0.5, "kinetic_energy_and_motion": "O 58%, Ca 21%, Al 21%"}, {"frequency_cm-1": 201, "symmetry": "Ag", "allowed_in": "Raman", "gruneisen_parameter": 0.41, "slope_cm-1_per_GPa": 0.7, "kinetic_energy_and_motion": "O 69%, Al 29%"}, {"frequency_cm-1": 217, "symmetry": "Bu", "allowed_in": "infrared", "gruneisen_parameter": 2.03, "slope_cm-1_per_GPa": 3.6, "kinetic_energy_and_motion": "O 46%, Ca 43%"}, {"frequency_cm-1": 220, "symmetry": "Bg", "allowed_in": "Raman", "gruneisen_parameter": 1.38, "slope_cm-1_per_GPa": 2.5, "kinetic_energy_and_motion": "Ca 44%, O 30%, Al 26%"}, {"frequency_cm-1": 249, "symmetry": "Au", "allowed_in": "infrared", "gruneisen_parameter": 0.42, "slope_cm-1_per_GPa": 0.8, "kinetic_energy_and_motion": "O 69%, Ca 19%"}, {"frequency_cm-1": 250, "symmetry": "Ag", "allowed_in": "Raman", "gruneisen_parameter": 0.07, "slope_cm-1_per_GPa": 0.1, "kinetic_energy_and_motion": "Al 48%, O 47%"}, {"frequency_cm-1": 254, "symmetry": "Bg", "allowed_in": "Raman", "gruneisen_parameter": 1.26, "slope_cm-1_per_GPa": 2.6, "kinetic_energy_and_motion": "O 60%, Ca 22%, Al 18%"}, {"frequency_cm-1": 255, "symmetry": "Bu", "allowed_in": "infrared", "gruneisen_parameter": 1.0, "slope_cm-1_per_GPa": 2.1, "kinetic_energy_and_motion": "Al 36%, Ca 33%, O 31%"}, {"frequency_cm-1": 275, "symmetry": "Bu", "allowed_in": "infrared", "gruneisen_parameter": -0.11, "slope_cm-1_per_GPa": -0.2, "kinetic_energy_and_motion": "O 53%, Al 39%"}, {"frequency_cm-1": 282, "symmetry": "Ag", "allowed_in": "Raman", "gruneisen_parameter": 1.13, "slope_cm-1_per_GPa": 2.6, "kinetic_energy_and_motion": "O 63%, Al 26%"}, {"frequency_cm-1": 310, "symmetry": "Au", "allowed_in": "infrared", "gruneisen_parameter": 0.06, "slope_cm-1_per_GPa": 0.1, "kinetic_energy_and_motion": "O 66%, Al 34%"}, {"frequency_cm-1": 313, "symmetry": "Bg", "allowed_in": "Raman", "gruneisen_parameter": -0.18, "slope_cm-1_per_GPa": -0.5, "kinetic_energy_and_motion": "O 55%, Al 41%"}, {"frequency_cm-1": 320, "symmetry": "Bu", "allowed_in": "infrared", "gruneisen_parameter": 0.71, "slope_cm-1_per_GPa": 1.8, "kinetic_energy_and_motion": "Al 44%, O 34%, Ca 23%"}, {"frequency_cm-1": 325, "symmetry": "Au", "allowed_in": "infrared", "gruneisen_parameter": 0.49, "slope_cm-1_per_GPa": 1.3, "kinetic_energy_and_motion": "O 60%, Al 36%"}, {"frequency_cm-1": 327, "symmetry": "Ag", "allowed_in": "Raman", "gruneisen_parameter": 1.74, "slope_cm-1_per_GPa": 4.6, "kinetic_energy_and_motion": "O 67%, Al 18%, Ca 16%"}, {"frequency_cm-1": 342, "symmetry": "Bg", "allowed_in": "Raman", "gruneisen_parameter": 0.11, "slope_cm-1_per_GPa": 0.3, "kinetic_energy_and_motion": "O 73%, Al 26%"}, {"frequency_cm-1": 352, "symmetry": "Au", "allowed_in": "infrared", "gruneisen_parameter": 0.48, "slope_cm-1_per_GPa": 1.4, "kinetic_energy_and_motion": "O 59%, Al 40%"}, {"frequency_cm-1": 353, "symmetry": "Bu", "allowed_in": "infrared", "gruneisen_parameter": 0.01, "slope_cm-1_per_GPa": 0.0, "kinetic_energy_and_motion": "O 76%, Al 23%"}, {"frequency_cm-1": 356, "symmetry": "Ag", "allowed_in": "Raman", "gruneisen_parameter": 0.5, "slope_cm-1_per_GPa": 1.5, "kinetic_energy_and_motion": "O 73%, Al 24%"}, {"frequency_cm-1": 387, "symmetry": "Au", "allowed_in": "infrared", "gruneisen_parameter": 0.83, "slope_cm-1_per_GPa": 2.6, "kinetic_energy_and_motion": "O 59%, Al 38%"}, {"frequency_cm-1": 411, "symmetry": "Bg", "allowed_in": "Raman", "gruneisen_parameter": 0.93, "slope_cm-1_per_GPa": 3.1, "kinetic_energy_and_motion": "O 57%, Al 39%"}, {"frequency_cm-1": 413, "symmetry": "Ag", "allowed_in": "Raman", "gruneisen_parameter": 1.03, "slope_cm-1_per_GPa": 3.4, "kinetic_energy_and_motion": "O 73%, Al 26%"}, {"frequency_cm-1": 415, "symmetry": "Bu", "allowed_in": "infrared", "gruneisen_parameter": 1.17, "slope_cm-1_per_GPa": 4.0, "kinetic_energy_and_motion": "O 65%, Al 30%"}, {"frequency_cm-1": 422, "symmetry": "Bg", "allowed_in": "Raman", "gruneisen_parameter": 1.21, "slope_cm-1_per_GPa": 4.1, "kinetic_energy_and_motion": "O 61%, Al 33%"}, {"frequency_cm-1": 438, "symmetry": "Bu", "allowed_in": "infrared", "gruneisen_parameter": 1.17, "slope_cm-1_per_GPa": 4.2, "kinetic_energy_and_motion": "Al 50%, O 47%"}, {"frequency_cm-1": 446, "symmetry": "Au", "allowed_in": "infrared", "gruneisen_parameter": 0.53, "slope_cm-1_per_GPa": 1.9, "kinetic_energy_and_motion": "Al 55%, O 45%"}, {"frequency_cm-1": 447, "symmetry": "Bg", "allowed_in": "Raman", "gruneisen_parameter": 0.81, "slope_cm-1_per_GPa": 2.9, "kinetic_energy_and_motion": "O 74%, Al 22%"}, {"frequency_cm-1": 454, "symmetry": "Ag", "allowed_in": "Raman", "gruneisen_parameter": 0.74, "slope_cm-1_per_GPa": 2.7, "kinetic_energy_and_motion": "O 60%, Al 38%"}, {"frequency_cm-1": 536, "symmetry": "Au", "allowed_in": "infrared", "gruneisen_parameter": 1.14, "slope_cm-1_per_GPa": 5.0, "kinetic_energy_and_motion": "O 68%, Al 32%"}, {"frequency_cm-1": 555, "symmetry": "Bu", "allowed_in": "infrared", "gruneisen_parameter": 0.8, "slope_cm-1_per_GPa": 3.6, "kinetic_energy_and_motion": "O 54%, Al 46%"}, {"frequency_cm-1": 564, "symmetry": "Bg", "allowed_in": "Raman", "gruneisen_parameter": 0.62, "slope_cm-1_per_GPa": 2.8, "kinetic_energy_and_motion": "Al 61%, O 38%"}, {"frequency_cm-1": 571, "symmetry": "Ag", "allowed_in": "Raman", "gruneisen_parameter": 1.02, "slope_cm-1_per_GPa": 4.8, "kinetic_energy_and_motion": "O 65%, Al 35%"}, {"frequency_cm-1": 590, "symmetry": "Au", "allowed_in": "infrared", "gruneisen_parameter": 0.76, "slope_cm-1_per_GPa": 3.6, "kinetic_energy_and_motion": "Al 81%, O 19%"}, {"frequency_cm-1": 632, "symmetry": "Bg", "allowed_in": "Raman", "gruneisen_parameter": 0.93, "slope_cm-1_per_GPa": 4.8, "kinetic_energy_and_motion": "Al 52%, O 48%"}, {"frequency_cm-1": 638, "symmetry": "Bu", "allowed_in": "infrared", "gruneisen_parameter": 1.02, "slope_cm-1_per_GPa": 5.3, "kinetic_energy_and_motion": "Al 64%, O 36%; stretches Al–O"}, {"frequency_cm-1": 655, "symmetry": "Ag", "allowed_in": "Raman", "gruneisen_parameter": 0.99, "slope_cm-1_per_GPa": 5.3, "kinetic_energy_and_motion": "Al 71%, O 29%; stretches Al–O"}, {"frequency_cm-1": 659, "symmetry": "Au", "allowed_in": "infrared", "gruneisen_parameter": 0.86, "slope_cm-1_per_GPa": 4.6, "kinetic_energy_and_motion": "Al 69%, O 31%; stretches Al–O"}, {"frequency_cm-1": 665, "symmetry": "Ag", "allowed_in": "Raman", "gruneisen_parameter": 0.75, "slope_cm-1_per_GPa": 4.0, "kinetic_energy_and_motion": "Al 51%, O 49%; stretches Al–O"}, {"frequency_cm-1": 673, "symmetry": "Bg", "allowed_in": "Raman", "gruneisen_parameter": 0.85, "slope_cm-1_per_GPa": 4.7, "kinetic_energy_and_motion": "Al 61%, O 38%; stretches Al–O"}, {"frequency_cm-1": 678, "symmetry": "Bu", "allowed_in": "infrared", "gruneisen_parameter": 1.09, "slope_cm-1_per_GPa": 6.0, "kinetic_energy_and_motion": "O 74%, Al 26%; stretches Al–O"}, {"frequency_cm-1": 690, "symmetry": "Ag", "allowed_in": "Raman", "gruneisen_parameter": 1.11, "slope_cm-1_per_GPa": 6.2, "kinetic_energy_and_motion": "O 58%, Al 42%; stretches Al–O"}, {"frequency_cm-1": 695, "symmetry": "Au", "allowed_in": "infrared", "gruneisen_parameter": 0.95, "slope_cm-1_per_GPa": 5.3, "kinetic_energy_and_motion": "O 68%, Al 32%; stretches Al–O"}, {"frequency_cm-1": 717, "symmetry": "Bg", "allowed_in": "Raman", "gruneisen_parameter": 0.78, "slope_cm-1_per_GPa": 4.5, "kinetic_energy_and_motion": "O 78%, Al 22%; stretches Al–O"}, {"frequency_cm-1": 743, "symmetry": "Au", "allowed_in": "infrared", "gruneisen_parameter": 0.86, "slope_cm-1_per_GPa": 5.2, "kinetic_energy_and_motion": "O 65%, Al 35%; stretches Al–O"}, {"frequency_cm-1": 746, "symmetry": "Au", "allowed_in": "infrared", "gruneisen_parameter": 1.31, "slope_cm-1_per_GPa": 7.9, "kinetic_energy_and_motion": "O 77%, Al 23%; stretches Al–O"}, {"frequency_cm-1": 757, "symmetry": "Bg", "allowed_in": "Raman", "gruneisen_parameter": 1.19, "slope_cm-1_per_GPa": 7.3, "kinetic_energy_and_motion": "O 76%, Al 24%; stretches Al–O"}, {"frequency_cm-1": 762, "symmetry": "Bu", "allowed_in": "infrared", "gruneisen_parameter": 1.09, "slope_cm-1_per_GPa": 6.8, "kinetic_energy_and_motion": "O 74%, Al 26%; stretches Al–O"}, {"frequency_cm-1": 795, "symmetry": "Ag", "allowed_in": "Raman", "gruneisen_parameter": 1.04, "slope_cm-1_per_GPa": 6.7, "kinetic_energy_and_motion": "O 72%, Al 27%; stretches Al–O"}, {"frequency_cm-1": 814, "symmetry": "Ag", "allowed_in": "Raman", "gruneisen_parameter": 0.81, "slope_cm-1_per_GPa": 5.3, "kinetic_energy_and_motion": "O 71%, Al 29%; stretches Al–O"}, {"frequency_cm-1": 814, "symmetry": "Bu", "allowed_in": "infrared", "gruneisen_parameter": 0.8, "slope_cm-1_per_GPa": 5.3, "kinetic_energy_and_motion": "O 70%, Al 30%; stretches Al–O"}, {"frequency_cm-1": 816, "symmetry": "Bg", "allowed_in": "Raman", "gruneisen_parameter": 0.92, "slope_cm-1_per_GPa": 6.1, "kinetic_energy_and_motion": "O 80%, Al 20%; stretches Al–O"}, {"frequency_cm-1": 845, "symmetry": "Au", "allowed_in": "infrared", "gruneisen_parameter": 0.67, "slope_cm-1_per_GPa": 4.6, "kinetic_energy_and_motion": "O 79%, Al 21%; stretches Al–O"}, {"frequency_cm-1": 851, "symmetry": "Bg", "allowed_in": "Raman", "gruneisen_parameter": 0.71, "slope_cm-1_per_GPa": 4.9, "kinetic_energy_and_motion": "O 75%, Al 24%; stretches Al–O"}, {"frequency_cm-1": 866, "symmetry": "Bu", "allowed_in": "infrared", "gruneisen_parameter": 0.95, "slope_cm-1_per_GPa": 6.7, "kinetic_energy_and_motion": "O 76%, Al 24%; stretches Al–O"}, {"frequency_cm-1": 903, "symmetry": "Au", "allowed_in": "infrared", "gruneisen_parameter": 0.91, "slope_cm-1_per_GPa": 6.7, "kinetic_energy_and_motion": "O 77%, Al 23%; stretches Al–O"}, {"frequency_cm-1": 905, "symmetry": "Bg", "allowed_in": "Raman", "gruneisen_parameter": 0.93, "slope_cm-1_per_GPa": 6.9, "kinetic_energy_and_motion": "O 76%, Al 24%; stretches Al–O"}, {"frequency_cm-1": 944, "symmetry": "Ag", "allowed_in": "Raman", "gruneisen_parameter": 0.84, "slope_cm-1_per_GPa": 6.4, "kinetic_energy_and_motion": "O 75%, Al 25%; stretches Al–O"}, {"frequency_cm-1": 945, "symmetry": "Bu", "allowed_in": "infrared", "gruneisen_parameter": 0.82, "slope_cm-1_per_GPa": 6.3, "kinetic_energy_and_motion": "O 74%, Al 26%; stretches Al–O"}], "bulk_modulus_GPa": 123, "percent_change_of_axes_for_1_percent_of_volume": {"a": 0.39, "b": 0.33, "c": 0.3}}, "measured": ["Measured: bulk modulus 123 GPa (single crystal, high-pressure synchrotron single-crystal X-ray diffraction)."], "ground_state": {"method": "r²SCAN", "program": "dft", "energy_above_hull_meV_per_atom": 3, "magnetic_order": "none"}, "notes_on_the_results": {"notes": ["A separate calculation of its harmonic spectrum, by frozen waves, found no imaginary mode at its own wavevectors."]}, "run_times": {"this_property": ["r²SCAN relaxation in a fixed cell, 7 runs (24 atoms, 135 k-points): from 13 s (1 step) to 23 s (5 steps) on 16 vCPUs (AMD EPYC), summing to 2.1 min.", "r²SCAN DFPT Γ-point phonons with their ground state, 3 runs (24 atoms, 36 k-points): 26 to 30 s each on 16 vCPUs (AMD EPYC), summing to 83 s.", "Together these used 57 vCPU-minutes."]}}